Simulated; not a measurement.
{"formula": "Ca2MgZn3Sn4", "space_group": "P-4m2", "property": "Mössbauer parameters", "of": {"nucleus": "119Sn"}, "method": {"name": "r²SCAN", "program": "dft", "known_error": "In our tests its isomer shifts missed 27 measured ones by 0.12 mm/s on average, and its splittings were typically a quarter off, and too large for tin(II)."}, "notes": ["The parameters are for atoms at rest. Velocities are for the γ ray of 23.87 keV. The splitting has the sign of eQVzz, for the excited level's tabulated quadrupole moment Q of −132 mb (Stone, IAEA, INDC(NDS)-0833, 2021). A site's number counts its element's sites in the structure's order.", "The isomer shift is against CaSnO₃ or SnO₂, from the density at the nucleus by a straight line that is fitted to the measured shifts of 27 sites. How well it ranks similar crystals hasn't been tested.", "Spin–orbit coupling is left out, which can move the gradients at and beside Sn. In our tests it moved some heavy elements' by next to nothing, and Bi's in Bi₂Se₃ by over half.", "The remaining notes are on the crystal's structure and ground state.", "r²SCAN puts grey tin, the reference for Sn, about 0.1 eV per atom too far below white tin, the metal (against the real difference in Mehl et al., arXiv:2010.07168). So a metal's formation energy can be about 0.1 eV too high for each Sn atom, as our fit to measured intermetallics also finds, with a wide scatter. That changes its energy above the hull only where elemental Sn is a competing phase."], "values": {"sites": {"Sn1": {"isomer_shift_mm_per_s": 2.25, "quadrupole_splitting_mm_per_s": 1.22, "Vzz_1e21_V_per_m2": -14.8, "asymmetry": 0, "Vzz_axis": "along c"}, "Sn2": {"isomer_shift_mm_per_s": 2.27, "quadrupole_splitting_mm_per_s": 1.36, "Vzz_1e21_V_per_m2": -16.4, "asymmetry": 0, "Vzz_axis": "along c"}, "Sn3": {"isomer_shift_mm_per_s": 1.75, "quadrupole_splitting_mm_per_s": 0.75, "Vzz_1e21_V_per_m2": -8.66, "asymmetry": 0.52, "Vzz_axis": "at right angles to c"}}, "mean_isomer_shift_mm_per_s": 2.01}, "structure": {"cell": {"a": 4.563, "c": 11.571}, "sites": [["Ca", "2g", 0, 0.5, 0.2551], ["Mg", "1a", 0, 0, 0], ["Zn", "1b", 0.5, 0.5, 0], ["Zn", "2g", 0, 0.5, 0.6357], ["Sn", "1c", 0.5, 0.5, 0.5], ["Sn", "1d", 0, 0, 0.5], ["Sn", "2g", 0, 0.5, 0.8571]], "relaxed_in": "r²SCAN", "starting_structure": "a calculated one from the Alexandria database"}, "ground_state": {"method": "r²SCAN", "program": "dft", "energy_above_hull_meV_per_atom": 54, "magnetic_order": "none"}, "notes_on_the_results": {"notes": ["By Löwdin's projections, Sn1's valence shell holds 1.63 s and 3.22 p electrons, of which the p orbital along the axis of Vzz holds 1.30 electrons, and the two across it 0.96 each on average; Sn2's valence shell holds 1.64 s and 3.21 p electrons, of which the p orbital along the axis of Vzz holds 1.31 electrons, and the two across it 0.95 each on average; Sn3's valence shell holds 1.60 s and 4.06 p electrons, of which the p orbital along the axis of Vzz holds 1.42 electrons, and the two across it 1.32 each on average. These counts move charge from anions to cations, so they compare only between sites with like neighbours, and to about 0.03 electron. In our tests such counts followed large changes of a gradient, but not always those of about 10%. In a few test crystals an s electron was worth about +3.6 mm/s of shift, and a p electron −0.4."]}, "run_times": {"this_property": ["r²SCAN single point with electric field gradients (10 atoms, 1,620 k-points): 30 s on 16 vCPUs (AMD EPYC).", "r²SCAN single point with electric field gradients (10 atoms, 768 k-points): 54 s on 4 vCPUs (AMD EPYC).", "r²SCAN single point (10 atoms, 384 k-points): 44 s on 4 vCPUs (AMD EPYC).", "Together these used 15 vCPU-minutes."]}}